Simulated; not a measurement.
{"formula": "YSc5N6", "space_group": "C2/m", "property": "point defect", "of": {"defect": "N vacancy", "site": ["N", "4i", 0.2582, 0, 0.7446]}, "method": {"name": "HSE06 supercell at one k-point, with the atoms held where r²SCAN left them after a search in PBEsol, and corrected for its size", "program": "VASP 6.6.1, with our DFT code for the band gap and the permittivities, our DFT code for the step to the valence-band top, and pydefect 0.10.1 for the correction", "known_error": "Seven anion vacancies' levels were 0.5 eV from measured ones on average. Any check of this hybrid's levels against measurement, here or in the notes, used r²SCAN's step from the supercell's highest filled level to the valence-band top. None was repeated with the hybrid's own step, which is used here. That step is calculated in our DFT code, and is taken to be the same in VASP."}, "caution": "Some of these results are doubtful; see the notes after them.", "values": {"host_band_gap_eV": 0.95, "stable_charges": null, "transition_levels": [{"charges": "+3/+2", "above_valence_band_eV": 0.09, "below_conduction_band_eV": 0.87}, {"charges": "+2/+1", "above_valence_band_eV": null, "below_conduction_band_eV": null}, {"charges": "+1/0", "above_valence_band_eV": null, "below_conduction_band_eV": null}]}, "structure": {"cell": {"a": 5.6, "b": 9.701, "c": 5.595, "beta": 109.46}, "sites": [["Y", "2a", 0, 0, 0], ["Sc", "2d", 0, 0.5, 0.5], ["Sc", "4g", 0, 0.3337, 0], ["Sc", "4h", 0, 0.1689, 0.5], ["N", "4i", 0.2582, 0, 0.7446], ["N", "8j", 0.2434, 0.3284, 0.7453]], "relaxed_in": "r²SCAN", "starting_structure": "a calculated one from the Alexandria database"}, "ground_state": {"method": "r²SCAN", "program": "our DFT code", "energy_above_hull_meV_per_atom": 39, "magnetic_order": "none"}, "notes_on_the_results": {"notes": ["Charges from +3 to +1 were calculated, in a supercell of 72 atoms whose images lie 9.7 Å apart. There, at one mean-value k-point, away from Γ, VASP relaxed six defect structures with PBEsol, and then, with r²SCAN, the best at each charge that the defect held. A relaxation stops, often at its first step in the second functional, once it is predicted to gain under 4 meV more in the first or 8 meV in the second, and that gain is counted. One that runs out of steps may have up to 50 meV left. The size correction (after Kumagai and Oba) uses a static permittivity of 61 to 68 by axis. Of two sites it is on the one that is lowest at a charge of +3, by 0.08 eV in PBEsol. Its other charges were started only there, and on another site its levels may differ.", "VASP then ran HSE06 on three of the defect's structures and on the perfect cell, with the atoms held. Those are the states that were stable in r²SCAN or might become so, and the hybrid hasn't tested any other charge. The valence-band top is the perfect cell's highest level, moved by HSE06's own step from its k-point to the true top, and the gap of 1.0 eV is HSE06's by our DFT code. The step from the perfect cell's highest filled level to the valence-band top is 0.50 eV, by two HSE06 runs in our DFT code on r²SCAN's structures: the perfect supercell at its one k-point, and the crystal's own cell on a k-mesh. Having only one k-point shifts that level, usually downwards through the exact exchange, and counting the step from it cancels that error.", "As the Fermi level rises through the gap, the defect's charge seems to go from +3 to +2, then +1, then 0. (+3/+2) lies 0.09 eV above the valence-band top and 0.87 eV below the conduction-band bottom. (+2/+1) isn't settled: at a charge of +1, a further electron may well be held like the one before it, but this method can't show by how much. (+1/0) isn't settled: at a charge of +1, a further electron may well be held like the one before it, but this method can't show by how much. It isn't known whether the defect can turn negative.", "Counting from the valence-band top, the study from r²SCAN's energies, in the same gap, has (+3/+2) at 0.12 eV; (+2/+1) not settled; (+1/0) not settled. Not all of that study's levels are settled.", "At a charge of +3, its 5 nearest Sc (at first 2.22 to 2.31 Å away) move about 0.2 Å outwards, and its nearest Y (at first 2.35 Å away) moves about 0.1 Å outwards. At a charge of +2, with one unpaired electron and 77% of the atoms' spin on one Y and five Sc, its 5 nearest Sc (at first 2.22 to 2.31 Å away) move about 0.15 Å outwards, and its nearest Y (at first 2.35 Å away) moves about 0.05 Å outwards.", "That near the valence-band top, and at so high a charge, (+3/+2) may not lie in the gap at all, given the error of the correction for the cell's size.", "These further numbers aren't settled. By HSE06's own states, at +3, +2 and +1, (+2/+1) lies 0.06 eV inside the conduction band.", "The remaining notes are on the crystal's structure and ground state.", "In r²SCAN, a gap as narrow as this crystal's is often half the real one, or less."]}, "run_times": {"this_property": ["Our DFT code, r²SCAN single point (12 atoms, 4×4×4 k-mesh): 7 s on 4 vCPUs (Intel Xeon 6975P-C).", "Our DFT code, HSE06 single point with band energies (12 atoms, 5×5×5 k-mesh, bands at 2 k-points): 1.9 min on 16 vCPUs (Intel Xeon).", "Our DFT code, r²SCAN single point with band energies (12 atoms, 135 k-points, bands at 4 k-points): 12 s on 4 vCPUs (Intel Xeon 6975P-C).", "Our DFT code, r²SCAN DFPT Γ-point phonons, permittivity and Born charges with their ground state (12 atoms, 180 k-points, 8×8×8 k-mesh for the density and further k-points of its own for the field's response): 1.9 min on 16 vCPUs (AMD EPYC).", "pydefect, finite-size charge corrections, 12 runs: 1 to 3 s each on 4 vCPUs (AMD EPYC), summing to 21 s.", "Our DFT code, HSE06 single point of the perfect supercell for the step to the valence-band top (72 atoms, 1 k-point): 68 s on 16 vCPUs (Intel Xeon).", "Our DFT code, HSE06 single point with band edges for the step to the valence-band top (12 atoms, 150 k-points): 1.7 min on 16 vCPUs (Intel Xeon).", "Its runs, timed or not, include those on the perfect crystal, and the semilocal search for the defect's structures."]}}